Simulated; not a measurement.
{"formula": "CaCO3", "space_group": "C2/c", "property": "large polarons", "method": {"name": "r²SCAN, by Fröhlich's model and Feynman's solution of it, from the band masses, the Born charges and the vibrations at Γ", "program": "dft", "known_error": "In our tests on six simple semiconductors and halides, the electrons' coupling lay within 20% of the value that follows from measurements in five (listed by Devreese, arXiv:cond-mat/0004497) and was half of it in CuCl (whose measured phonon we took from memory), and holes, edges of d or f bands and compounds of Pb, Bi or Po weren't tested."}, "notes": ["Masses are in electron masses, at the polar phonons' energy from each band edge, and α is the Fröhlich coupling. The model leaves out short-range forces, which can trap a carrier whatever its α.", "Here k is in the reciprocal vectors of the cell that is given.", "The remaining notes are on the crystal's structure and ground state.", "The gap in r²SCAN is typically 20 to 30% too narrow, by our tests."], "caution": "Some of these results are doubtful; see the notes after them.", "structure": {"cell": {"a": 12.323, "b": 7.181, "c": 9.389, "beta": 115.38}, "sites": [["Ca", "4c", 0.25, 0.25, 0], ["Ca", "8f", 0.0745, 0.2276, 0.4989], ["C", "4e", 0, 0.549, 0.25], ["C", "8f", 0.1907, 0.1026, 0.2658], ["O", "4e", 0, 0.37, 0.25], ["O", "8f", 0.0452, 0.3643, 0.8831], ["O", "8f", 0.1003, 0.0555, 0.1386], ["O", "8f", 0.1984, 0.0601, 0.4032], ["O", "8f", 0.2237, 0.3047, 0.7437]], "relaxed_in": "r²SCAN", "starting_structure": "a calculated one from the Materials Project"}, "values": {"electron_frohlich_coupling": null, "electron_polaron_binding_meV": null, "electron_polaron_mass_m_e": null, "hole_frohlich_coupling": null, "hole_polaron_binding_meV": null, "hole_polaron_mass_m_e": null, "mean_longitudinal_polar_phonon_meV": null}, "ground_state": {"method": "r²SCAN", "program": "dft", "energy_above_hull_meV_per_atom": 7, "magnetic_order": "none"}, "notes_on_the_results": {"notes": ["A vibration at Γ is imaginary, at 62i cm⁻¹, so the crystal would distort. That vibration's kinetic energy is 58% O and 42% Ca.", "ε∞ is 2.60. What follows is for the undistorted crystal, and leaves out any vibration that stays imaginary with the long wave's own field. By the others, 1/ε∞ − 1/ε₀, as a mean over directions, is 0.258. The longitudinal polar modes that screen most lie between 22 and 192 meV. One mean stands for them only roughly. Of all this, only ε∞ counts as a value.", "Electrons, at Γ: the conductivity mass is 2.1, and α uses ⟨√m⟩² = 2.0, over 2 bands. Summed over the polar modes, α is 6.37, and with a mean phonon of 52 meV the length √(ħ/2mω) is 6.0 Å. The polaron is bound by 378 meV, and its mass is 22. The bands' mixing, which is left out, would make the polaron heavier. By direction and band, the masses run from about 1.3 to 5.2 or more, so one mass stands for them only roughly. The polaron's binding and mass are unsure, since so strongly coupled a carrier may well trap itself and hop, which a large polaron's model doesn't describe. None of these numbers for the electrons counts as a value, since the crystal would distort.", "Holes, at a point near k = (1, 0.25, 0): the conductivity mass is 9.2, and α uses ⟨√m⟩² = 11. Summed over the polar modes, α is 15.04, and with a mean phonon of 52 meV the length √(ħ/2mω) is 2.6 Å. The polaron is bound by 1400 meV, and its mass is 16000. With the band's anisotropy, the coupling is taken to add to the polaron's mass as α = 17.84 would in a round band. By direction and band, the masses run from about 4.5 to 19 or more, so one mass stands for them only roughly. The polaron's binding and mass are unsure, since so strongly coupled a carrier may well trap itself and hop, which a large polaron's model doesn't describe. None of these numbers for the holes counts as a value, since the crystal would distort.", "The remaining notes are on the crystal's structure and ground state.", "The crystal lies 7 meV per atom above another structure of this formula, a measured one (COD 9000965) in space group R-3c."]}, "run_times": {"this_property": ["r²SCAN DFPT Γ-point phonons, permittivity and Born charges with their ground state (30 atoms, 24 k-points, further k-points of its own for the field's response): 94 s on 16 vCPUs (Intel Xeon).", "r²SCAN single point with band energies, 2 runs (30 atoms, 24 k-points): 15 s (bands at 105 k-points) and 41 s (bands at 197 k-points) on 16 vCPUs.", "r²SCAN single point with band energies (30 atoms, 24 k-points, bands at 1 k-point): 14 s on 4 vCPUs (Intel Xeon).", "Together these used 41 vCPU-minutes."]}}